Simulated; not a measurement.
{"formula": "PtS2", "space_group": "R-3m", "property": "infrared spectrum", "method": {"name": "r²SCAN+rVV10, from the harmonic vibrations at Γ and the Born charges, with the response to a field in r²SCAN", "program": "dft", "known_error": "In our tests of r²SCAN on 200 measured infrared and Raman lines of 41 crystals, half of the frequencies were within 1.6% and nine in ten within 7%, soft ones worst, but no intensity was compared with a measurement."}, "notes": ["By symmetry, the optical modes are A1g + Eg, seen in Raman spectra alone; and A2u + Eu, seen in infrared spectra alone.", "Only a few kinds of bond are examined in naming a mode's motion, so it may also stretch others.", "The lines are at their harmonic, transverse frequencies. Stability away from Γ wasn't calculated. Intensities are areas, averaged over directions and for a mole of the formula as it's written. A relative one has the largest as 100, and is null where symmetry forbids the line. Brackets give the direction of the field that is absorbed. Only the main shares of the kinetic energy are given.", "The values leave out spin–orbit coupling.", "The remaining notes are on the crystal's structure and ground state.", "The gap in r²SCAN+rVV10 is typically 20 to 30% too narrow, by our tests."], "values": {"infrared_active_lines": 2, "strongest_line_cm-1": 317, "its_intensity_km_per_mol": 310, "total_intensity_km_per_mol": 310, "highest_polar_longitudinal_frequency_cm-1": 332, "lines": [{"frequency_cm-1": 301, "symmetry": "Eg", "relative_intensity": null, "raman_active": true, "kinetic_energy": "S 100%"}, {"frequency_cm-1": 317, "symmetry": "Eu (⊥ c)", "relative_intensity": 100, "raman_active": false, "kinetic_energy": "S 75%, Pt 25%", "motion": "stretches Pt–S"}, {"frequency_cm-1": 327, "symmetry": "A2u (∥ c)", "relative_intensity": 0, "raman_active": false, "kinetic_energy": "S 75%, Pt 25%"}, {"frequency_cm-1": 346, "symmetry": "A1g", "relative_intensity": null, "raman_active": true, "kinetic_energy": "S 100%"}]}, "structure": {"cell": {"a": 3.529, "c": 16.569}, "sites": [["Pt", "3a", 0, 0, 0], ["S", "6c", 0, 0, 0.2583]], "relaxed_in": "r²SCAN+rVV10", "starting_structure": "a calculated one from the Open Quantum Materials Database"}, "ground_state": {"method": "r²SCAN+rVV10", "program": "dft", "energy_above_hull_meV_per_atom": 9, "magnetic_order": "none"}, "notes_on_the_results": {"notes": ["The Born charges, as means over directions and each element's atoms, are 1.85 for Pt and −0.93 for S. A line's dipole needn't follow from the mean Born charges, since their principal values run from 0.02 to 2.77 for Pt and from −1.38 to −0.01 for S.", "The remaining notes are on the crystal's structure and ground state.", "The crystal lies 9 meV per atom above another structure of this formula, a measured one (COD 1541044) in space group P-3m1."]}, "run_times": {"this_property": ["r²SCAN+rVV10 finite-difference Γ-point phonons with their ground state (3 atoms, 392 k-points): 11 s on 16 vCPUs (AMD EPYC).", "r²SCAN DFPT permittivity and Born charges with their ground state (3 atoms, 392 k-points, further k-points of its own for the field's response): 21 s on 4 vCPUs (AMD EPYC).", "Together these used 4.3 vCPU-minutes."]}}